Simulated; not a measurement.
{"formula": "Ba2ZnWO6", "space_group": "Fm-3m", "property": "the electronic and static permittivities, Born charges and optical vibrations at Γ", "method": {"name": "the dielectric response, starting from the crystal as relaxed in BLYP", "program": "our DFT code", "run_in": "BLYP", "as_run": ["Our DFT code calculated the response to a field and the vibrations at Γ by perturbation theory in BLYP, for the relaxed crystal."], "by_quantity": ["birefringence: BLYP, of the electrons alone, at long wavelengths; in size", "refractive index: BLYP, of the electrons alone, at long wavelengths"], "in_general": "Perturbation theory gives the electronic permittivity and, except in most magnets, the Born charges. Where it can't take the ground state's functional, another stands in. Harmonic vibrations give the ions' part. Against measurements, r²SCAN's electronic permittivity was typically 5% off (HSE06's 2%), at worst 31% high or 66% low, and the top frequency 3%. Across 120 crystals, r²SCAN's static permittivity was typically 4% off below 20, and 21% above. Our DFT code gives the electrons' response and force constants. A repeat uses VASP. Our own scripts take slopes where runs give only forces or Berry phases, impose symmetry and sum rules, find the modes, and apply Gonze and Lee's formulas."}, "notes": ["Our DFT code calculated the response to a field and the vibrations at Γ by perturbation theory in BLYP, for the relaxed crystal."], "structure": {"cell": {"a": 8.304}, "sites": [["Ba", "8c", 0.25, 0.25, 0.25], ["Zn", "4a", 0, 0, 0], ["W", "4b", 0.5, 0.5, 0.5], ["O", "24e", 0.2643, 0, 0]], "relaxed_in": "BLYP", "starting_structure": "a calculated one from the Materials Project"}, "values": {"electronic_permittivity": 4.81, "static_permittivity": 60.8, "refractive_index": 2.192, "birefringence": 0, "lowest_optical_vibration_at_Γ_in_cm⁻¹": 85, "highest_vibration_at_Γ_without_the_longitudinal_shift_in_cm⁻¹": 753, "highest_vibration_at_Γ_with_the_longitudinal_shift_in_cm⁻¹": 753}, "notes_on_the_results": {"notes": ["Electronic permittivity ε∞, with the ions held: 4.81. Well below the gap and above the vibrations, the mean gives a refractive index of 2.192.", "Born charges in e, as means over directions: Ba +2.79, Zn +3.33, W +7.01, O −2.65 (principal values −4.23, −1.87 and −1.87).", "Static permittivity, with the ions free and the cell held: 60.8. Of the 56.0 that the ions add to the mean, 47.6 comes from the vibration at 99 cm⁻¹ (kinetic energy 39% O, 25% Zn, 20% Ba and 16% W) and 5.32 from that at 283 cm⁻¹ (49% O and 44% W). The polar vibrations' mean frequency, weighted by what each adds and taken over inverse squares, is 105 cm⁻¹.", "Optical vibrations at Γ, without the longitudinal shift, in cm⁻¹: 85 (×3), 99* (×3), 106 (×3), 117* (×3), 235 (×3), 283* (×3), 405 (×3), 475 (×2), 525* (×3), 753. Those marked * are infrared-active. The lowest one's kinetic energy is 100% O, and the highest one's 100% O. With the field that a long polar wave brings, the polar vibrations reach 649 cm⁻¹ at most, so the highest frequency is still the 753 of one that isn't polar."]}, "run_times": {"this_calculation": ["Our DFT code, BLYP DFPT Γ-point phonons, permittivity and Born charges with their ground state (10 atoms, 4×4×4 k-mesh, 4×4×4 k-mesh for the field's response in a reduced basis): 2.0 min on 4 vCPUs (Intel Xeon)."]}}